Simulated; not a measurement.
{"material": "amorphous Ta₀.₇Hf₀.₃O₂.₃₅ on monolayer MoS₂", "family": "amorphous insulators on monolayer channels", "design": {"channel": "MoS2", "host": "Ta", "guest": "Hf", "share": 0.3, "nitrogen": 0}, "what": "one periodic stack of amorphous Ta₀.₇Hf₀.₃O₂.₃₅ and monolayer MoS₂, with two interfaces", "formula": "Hf10Mo12Ta24H8O84S24", "method": "A stack is periodic, with one perfect trigonal prismatic sheet of 12 formula units between the two faces of a film of the insulator. The film was melted and quenched alone by the learned potential PET-MAD, with every mass set to 25 u, and four hydrogens on each face, which extra anions balance (two H₂O in an oxide). Restraints kept it within 21 Å, the anions apart, and each hydrogen on an anion near its face. That potential, with D3's dispersion, laid the sheet on the film and set the stack's height. Then r²SCAN+rVV10 relaxed its atoms for up to about eight steps at Γ, and r²SCAN at one other k-point lined up the sheet and the film's middle by the potentials at their atoms. The insulator's edges are medians over 6 cells of the glass alone, which PET-MAD quenched and r²SCAN relaxed. They are from PBE0 with 1/ε∞ of exact exchange, in one snapshot of PET-MAD's zero-point and 300 K vibrations. The sheet is cut from the 2H crystal, as r²SCAN+rVV10 relaxes that. Its edges are the free sheet's in HSE06, each moved as spin–orbit coupling moves r²SCAN's. The code is our DFT code, but for the crystal, the spin–orbit shifts and the glass's ε∞, which are VASP's.", "check_against_measurements": {"summary": "This method failed its check, against 20 barriers for holes by photoemission on MoS₂ and WS₂ of one or more layers. A change of insulator was 1.31 eV off (root mean square), where 0.5 was allowed and predicting no change gives 1.28. The values were 1.0 eV off, and the worst, one each of TiO₂ and ZnO, 2.5 eV. Three changes of channel on silica were 0.95 eV off, against 0.57. Six conduction edges by internal photoemission were from 0.4 eV too low to 1.4 eV too high. These figures are from before hydrogen was tethered to the anions in the melt. The channel's gap, which the barrier for electrons subtracts, is unchecked, as are the density, the permittivity and the bonds.", "properties": {}}, "caveats": ["The barriers rest on the dipoles of the film's faces, which the potential and the assumed amount of hydrogen set, and the standard errors leave that out. The potential feels no long-range field, and nothing keeps a film unpolarised. So a stack's barriers are for the film's middle, between faces whose own can differ by 2 eV. An insulator that is grown on a sheet may meet it quite differently, and its screening of the sheet's gap isn't included.", "A stack has a gap if r²SCAN gives it over 0.3 eV at its one k-point. The others are averaged in, and the mean is unsound if they are the majority.", "By our own rule, a cell is partly crystallised if its cations' strongest Bragg peak is over half a perfect crystal's. Glassy ones have 0.15 to 0.4 of it, and some lie between.", "The hybrid's gaps of these glasses can miss those of real films by about 2 eV either way. Silica's is 9.9 eV against a measured 8.9 (Afanas'ev and Stesmans, 2000).", "The quick quench leaves defects in some films, such as molecules of water, or silicon with under four anions."], "this_stack": {"electron_barrier_ev": 1.473, "hole_barrier_ev": 2.186, "r2scan_gap_at_one_k_point_ev": 2.136}, "mean_of_all_stacks": {"electron_barrier_ev": 1.596, "hole_barrier_ev": 2.063, "percent_with_a_gap": 100.0}, "partly_crystallised": false, "strongest_bragg_peak_of_the_cations": 0.246, "closest_pair_across_without_hydrogen": {"atoms": "S–O", "angstrom": 3.1}, "hydrogens_on_no_anion": 0, "quench_ps": 13.8, "structure_from_learned_potential": {"lattice_angstrom": [[11.0, 0.0, 0.0], [-5.5, 9.526, 0.0], [0.0, 0.0, 27.247]], "sites_fractional": [["Mo", 0.1698, 0.6715, 0.0508], ["S", 0.8359, 0.3369, 0.9944], ["S", 0.838, 0.3395, 0.1085], ["Mo", 0.3348, 0.0038, 0.0519], ["S", 0.0035, 0.6706, 0.9935], ["S", 0.0038, 0.6723, 0.1077], ["Mo", 0.1699, 0.1709, 0.0512], ["S", 0.8379, 0.839, 0.9929], ["S", 0.839, 0.8379, 0.1066], ["Mo", 0.3358, 0.5036, 0.0505], ["S", 0.0039, 0.1718, 0.9939], ["S", 0.003, 0.1711, 0.1081], ["Mo", 0.5023, 0.8385, 0.0509], ["S", 0.1689, 0.5041, 0.9938], ["S", 0.1701, 0.5052, 0.1078], ["Mo", 0.5032, 0.339, 0.0518], ["S", 0.1713, 0.0059, 0.994], ["S", 0.168, 0.004, 0.1083], ["Mo", 0.6717, 0.6714, 0.05], ["S", 0.3368, 0.3369, 0.9942], ["S", 0.336, 0.3386, 0.1083], ["Mo", 0.8371, 0.0046, 0.0507], ["S", 0.5031, 0.6718, 0.9934], ["S", 0.5044, 0.6714, 0.1066], ["Mo", 0.67, 0.1716, 0.0521], ["S", 0.336, 0.8392, 0.994], ["S", 0.3358, 0.837, 0.1083], ["Mo", 0.8371, 0.5047, 0.051], ["S", 0.502, 0.1716, 0.9963], ["S", 0.5026, 0.1718, 0.109], ["Mo", 0.0045, 0.8383, 0.0501], ["S", 0.6699, 0.5029, 0.9938], ["S", 0.6715, 0.5067, 0.1079], ["Mo", 0.0031, 0.3377, 0.0511], ["S", 0.6689, 0.0058, 0.9947], ["S", 0.6699, 0.0037, 0.1084], ["Hf", 0.0794, 0.5763, 0.5511], ["O", 0.568, 0.5471, 0.7353], ["O", 0.844, 0.063, 0.779], ["Ta", 0.649, 0.983, 0.6125], ["Ta", 0.3702, 0.7451, 0.8], ["O", 0.9623, 0.8529, 0.2477], ["O", 0.6903, 0.5034, 0.4109], ["O", 0.6905, 0.922, 0.4376], ["O", 0.9475, 0.3155, 0.3047], ["O", 0.9006, 0.5996, 0.7881], ["O", 0.4127, 0.4121, 0.262], ["Ta", 0.0576, 0.7415, 0.7489], ["O", 0.4059, 0.369, 0.4406], ["O", 0.8168, 0.204, 0.5135], ["O", 0.92, 0.7509, 0.6286], ["Hf", 0.981, 0.1503, 0.3163], ["O", 0.3875, 0.863, 0.8553], ["O", 0.4105, 0.6803, 0.7388], ["O", 0.6505, 0.0976, 0.6831], ["O", 0.2519, 0.1148, 0.4674], ["O", 0.345, 0.0995, 0.2994], ["Ta", 0.2581, 0.408, 0.6027], ["O", 0.0409, 0.6533, 0.6896], ["O", 0.8133, 0.9902, 0.627], ["O", 0.8293, 0.362, 0.3969], ["Ta", 0.4205, 0.0333, 0.3494], ["O", 0.8923, 0.9212, 0.5282], ["O", 0.3161, 0.2549, 0.7126], ["O", 0.1543, 0.1876, 0.2749], ["O", 0.5545, 0.6302, 0.4824], ["O", 0.2007, 0.6978, 0.6084], ["Hf", 0.7509, 0.3261, 0.5371], ["O", 0.0611, 0.7578, 0.5505], ["Hf", 0.934, 0.564, 0.4238], ["O", 0.6469, 0.1399, 0.8033], ["Hf", 0.3404, 0.2713, 0.3175], ["O", 0.6048, 0.8582, 0.8077], ["Ta", 0.7398, 0.6186, 0.7821], ["Ta", 0.4383, 0.1986, 0.4471], ["O", 0.1879, 0.9065, 0.6952], ["Hf", 0.1657, 0.2249, 0.4387], ["Ta", 0.518, 0.6742, 0.687], ["Ta", 0.7997, 0.9476, 0.8326], ["O", 0.4976, 0.482, 0.3467], ["Ta", 0.4833, 0.5986, 0.2842], ["O", 0.4442, 0.6409, 0.2191], ["O", 0.6075, 0.4454, 0.8108], ["O", 0.5861, 0.274, 0.4922], ["O", 0.1049, 0.419, 0.5825], ["O", 0.1826, 0.3881, 0.4758], ["Ta", 0.728, 0.558, 0.3373], ["O", 0.3782, 0.4787, 0.5499], ["O", 0.9112, 0.6468, 0.3549], ["Ta", 0.9109, 0.7649, 0.5199], ["O", 0.7144, 0.3957, 0.3107], ["O", 0.638, 0.9363, 0.548], ["O", 0.75, 0.4473, 0.6721], ["Ta", 0.3446, 0.5567, 0.489], ["O", 0.9276, 0.7322, 0.4551], ["O", 0.2693, 0.8497, 0.3421], ["O", 0.3564, 0.5164, 0.6563], ["O", 0.7633, 0.0231, 0.8885], ["O", 0.4249, 0.1485, 0.6514], ["O", 0.4361, 0.0365, 0.4227], ["O", 0.6847, 0.8487, 0.7124], ["Ta", 0.4681, 0.0526, 0.8324], ["O", 0.1851, 0.6972, 0.7812], ["O", 0.44, 0.9329, 0.7667], ["O", 0.7706, 0.7549, 0.8283], ["O", 0.5742, 0.281, 0.7267], ["O", 0.8033, 0.1094, 0.3615], ["O", 0.2837, 0.0394, 0.8746], ["O", 0.5009, 0.8751, 0.368], ["O", 0.4403, 0.2222, 0.3755], ["O", 0.5115, 0.8092, 0.6416], ["O", 0.8809, 0.065, 0.2527], ["O", 0.1911, 0.9782, 0.6088], ["Ta", 0.6147, 0.2479, 0.6564], ["O", 0.8687, 0.9379, 0.3325], ["O", 0.9234, 0.492, 0.4951], ["O", 0.6644, 0.6558, 0.6457], ["Ta", 0.4645, 0.3311, 0.7599], ["O", 0.6743, 0.7197, 0.3797], ["Ta", 0.8024, 0.8713, 0.2601], ["O", 0.6725, 0.1736, 0.5973], ["Ta", 0.7489, 0.5484, 0.6164], ["O", 0.3305, 0.5944, 0.3165], ["O", 0.9725, 0.1081, 0.4509], ["O", 0.3843, 0.6049, 0.4181], ["Hf", 0.8037, 0.0245, 0.4951], ["O", 0.0366, 0.0296, 0.6863], ["O", 0.2667, 0.6578, 0.5114], ["Hf", 0.3011, 0.6983, 0.3702], ["O", 0.6116, 0.3643, 0.5947], ["O", 0.5732, 0.1327, 0.8918], ["Ta", 0.1845, 0.0706, 0.8283], ["O", 0.2751, 0.2799, 0.8118], ["Ta", 0.7826, 0.2731, 0.3373], ["O", 0.1682, 0.2321, 0.3639], ["O", 0.697, 0.6432, 0.2815], ["O", 0.1244, 0.6131, 0.4079], ["O", 0.1202, 0.9185, 0.7863], ["O", 0.8864, 0.4902, 0.5877], ["O", 0.3453, 0.5868, 0.8379], ["Ta", 0.2237, 0.0991, 0.6651], ["O", 0.3892, 0.1491, 0.7948], ["Ta", 0.1168, 0.793, 0.6335], ["O", 0.6172, 0.8122, 0.2957], ["O", 0.2117, 0.2265, 0.6166], ["O", 0.7533, 0.6123, 0.5465], ["Hf", 0.8517, 0.864, 0.6729], ["O", 0.7083, 0.8198, 0.1995], ["Ta", 0.5521, 0.5583, 0.4206], ["Hf", 0.6482, 0.0115, 0.7509], ["O", 0.5999, 0.1184, 0.3204], ["O", 0.8718, 0.7543, 0.7306], ["Ta", 0.6863, 0.9029, 0.3696], ["O", 0.0039, 0.0261, 0.8507], ["H", 0.6066, 0.763, 0.1957], ["H", 0.0201, 0.8349, 0.2696], ["H", 0.3918, 0.5618, 0.1977], ["H", 0.1481, 0.1582, 0.2414], ["H", 0.5197, 0.1173, 0.9216], ["H", 0.3718, 0.584, 0.8713], ["H", 0.2372, 0.3415, 0.8165], ["H", 0.7021, 0.0638, 0.8917]]}, "structure_after_r2scan": {"lattice_angstrom": [[11.0, 0.0, 0.0], [-5.5, 9.526, 0.0], [0.0, 0.0, 27.247]], "sites_fractional": [["Mo", 0.1886, 0.7635, 0.0459], ["S", 0.8548, 0.4296, 0.9886], ["S", 0.8559, 0.4306, 0.1032], ["Mo", 0.3547, 0.0966, 0.0463], ["S", 0.0221, 0.7635, 0.9884], ["S", 0.0219, 0.7635, 0.1032], ["Mo", 0.1885, 0.2635, 0.0458], ["S", 0.8567, 0.9306, 0.9883], ["S", 0.8565, 0.9312, 0.1029], ["Mo", 0.3553, 0.5972, 0.0455], ["S", 0.0222, 0.2635, 0.9883], ["S", 0.0221, 0.2636, 0.1031], ["Mo", 0.522, 0.9306, 0.046], ["S", 0.1884, 0.597, 0.9883], ["S", 0.1889, 0.5968, 0.1031], ["Mo", 0.5222, 0.431, 0.0458], ["S", 0.189, 0.0972, 0.9886], ["S", 0.188, 0.0969, 0.1034], ["Mo", 0.6896, 0.7644, 0.0456], ["S", 0.3553, 0.4304, 0.9883], ["S", 0.3552, 0.4305, 0.1029], ["Mo", 0.8559, 0.0969, 0.0457], ["S", 0.5223, 0.7643, 0.9883], ["S", 0.5223, 0.7637, 0.1027], ["Mo", 0.6887, 0.2636, 0.0463], ["S", 0.355, 0.9302, 0.9888], ["S", 0.355, 0.9299, 0.1034], ["Mo", 0.8555, 0.5969, 0.0458], ["S", 0.5213, 0.2632, 0.9894], ["S", 0.5219, 0.2643, 0.1035], ["Mo", 0.0224, 0.9304, 0.0457], ["S", 0.6891, 0.5974, 0.9884], ["S", 0.6889, 0.5974, 0.1029], ["Mo", 0.0221, 0.4303, 0.0457], ["S", 0.6892, 0.0976, 0.9893], ["S", 0.6891, 0.0967, 0.1035], ["Hf", 0.0727, 0.5427, 0.5537], ["O", 0.5562, 0.518, 0.7367], ["O", 0.8343, 0.0299, 0.781], ["Ta", 0.6413, 0.9548, 0.6141], ["Ta", 0.3666, 0.7221, 0.8029], ["O", 0.9732, 0.8205, 0.2577], ["O", 0.6736, 0.4632, 0.4124], ["O", 0.6978, 0.8988, 0.4408], ["O", 0.9337, 0.2887, 0.3041], ["O", 0.8937, 0.5738, 0.7909], ["O", 0.4222, 0.3989, 0.2612], ["Ta", 0.05, 0.7142, 0.7512], ["O", 0.4, 0.3453, 0.4443], ["O", 0.8149, 0.1759, 0.5165], ["O", 0.9112, 0.7207, 0.629], ["Hf", 0.9759, 0.1283, 0.3166], ["O", 0.386, 0.8442, 0.8572], ["O", 0.3995, 0.652, 0.7403], ["O", 0.6432, 0.0691, 0.6848], ["O", 0.2542, 0.0873, 0.4681], ["O", 0.3341, 0.0879, 0.297], ["Ta", 0.2498, 0.3738, 0.6041], ["O", 0.0306, 0.6237, 0.6917], ["O", 0.8056, 0.9623, 0.6291], ["O", 0.8272, 0.3341, 0.3981], ["Ta", 0.4103, 0.0218, 0.3464], ["O", 0.8834, 0.8841, 0.5328], ["O", 0.3065, 0.2259, 0.713], ["O", 0.1558, 0.2023, 0.2738], ["O", 0.5466, 0.607, 0.4837], ["O", 0.1932, 0.6653, 0.6111], ["Hf", 0.7462, 0.2964, 0.5392], ["O", 0.0541, 0.724, 0.5531], ["Hf", 0.9329, 0.5348, 0.4257], ["O", 0.6415, 0.1114, 0.8047], ["Hf", 0.3343, 0.2614, 0.3169], ["O", 0.5927, 0.8262, 0.8084], ["Ta", 0.7316, 0.5898, 0.7842], ["Ta", 0.4392, 0.1796, 0.4474], ["O", 0.1801, 0.8761, 0.6974], ["Hf", 0.1628, 0.1947, 0.4392], ["Ta", 0.508, 0.6458, 0.6892], ["Ta", 0.7901, 0.9182, 0.8352], ["O", 0.4907, 0.4651, 0.3482], ["Ta", 0.4872, 0.5843, 0.2827], ["O", 0.452, 0.6323, 0.2187], ["O", 0.5963, 0.4168, 0.8121], ["O", 0.5825, 0.2462, 0.4944], ["O", 0.0957, 0.3855, 0.5854], ["O", 0.1704, 0.3555, 0.475], ["Ta", 0.72, 0.5261, 0.3407], ["O", 0.3655, 0.4392, 0.5498], ["O", 0.9039, 0.6141, 0.3575], ["Ta", 0.9023, 0.7286, 0.5228], ["O", 0.6985, 0.3606, 0.3132], ["O", 0.6325, 0.9068, 0.5498], ["O", 0.7442, 0.418, 0.6744], ["Ta", 0.3338, 0.5215, 0.4901], ["O", 0.9177, 0.6977, 0.4576], ["O", 0.2777, 0.831, 0.3419], ["O", 0.3523, 0.4881, 0.6561], ["O", 0.7454, 0.992, 0.8896], ["O", 0.4161, 0.1157, 0.6541], ["O", 0.4471, 0.0264, 0.4182], ["O", 0.6765, 0.8184, 0.7141], ["Ta", 0.462, 0.0317, 0.8333], ["O", 0.1798, 0.675, 0.7835], ["O", 0.433, 0.9068, 0.7676], ["O", 0.7609, 0.7256, 0.8302], ["O", 0.5641, 0.2541, 0.7283], ["O", 0.7954, 0.0819, 0.3618], ["O", 0.2706, 0.0111, 0.8756], ["O", 0.5046, 0.8281, 0.3726], ["O", 0.4212, 0.2015, 0.3755], ["O", 0.5034, 0.7823, 0.6438], ["O", 0.8882, 0.0342, 0.2534], ["O", 0.1843, 0.946, 0.6106], ["Ta", 0.606, 0.2177, 0.6587], ["O", 0.8757, 0.9176, 0.3358], ["O", 0.9206, 0.4613, 0.4968], ["O", 0.6556, 0.6251, 0.6473], ["Ta", 0.4535, 0.3049, 0.7607], ["O", 0.683, 0.6926, 0.3836], ["Ta", 0.8134, 0.841, 0.2635], ["O", 0.6661, 0.1454, 0.5992], ["Ta", 0.7392, 0.5174, 0.6191], ["O", 0.3301, 0.5746, 0.3145], ["O", 0.9747, 0.0747, 0.4563], ["O", 0.3733, 0.5693, 0.4187], ["Hf", 0.8035, 0.9958, 0.4995], ["O", 0.027, 0.997, 0.6881], ["O", 0.2574, 0.6237, 0.513], ["Hf", 0.3026, 0.6733, 0.3702], ["O", 0.6009, 0.3329, 0.5984], ["O", 0.5647, 0.1344, 0.8902], ["Ta", 0.1725, 0.0433, 0.8296], ["O", 0.2624, 0.2523, 0.8119], ["Ta", 0.7728, 0.2431, 0.3389], ["O", 0.1576, 0.2071, 0.3646], ["O", 0.6967, 0.6157, 0.2849], ["O", 0.1239, 0.5922, 0.4085], ["O", 0.1084, 0.8925, 0.7868], ["O", 0.8781, 0.4571, 0.5898], ["O", 0.3369, 0.5637, 0.841], ["Ta", 0.2144, 0.0657, 0.6671], ["O", 0.3782, 0.1219, 0.7957], ["Ta", 0.1077, 0.7601, 0.6353], ["O", 0.6282, 0.7913, 0.297], ["O", 0.2029, 0.1924, 0.6183], ["O", 0.7437, 0.5739, 0.5479], ["Hf", 0.8421, 0.8328, 0.6741], ["O", 0.7279, 0.7819, 0.2017], ["Ta", 0.5454, 0.5344, 0.4222], ["Hf", 0.6401, 0.982, 0.7525], ["O", 0.5875, 0.0851, 0.3203], ["O", 0.8606, 0.7231, 0.7318], ["Ta", 0.6925, 0.8757, 0.3731], ["O", 0.9927, 0.9981, 0.8532], ["H", 0.6293, 0.7422, 0.1934], ["H", 0.0241, 0.7941, 0.2799], ["H", 0.3898, 0.5612, 0.1959], ["H", 0.1549, 0.1937, 0.2387], ["H", 0.5148, 0.1444, 0.9176], ["H", 0.3648, 0.5464, 0.8725], ["H", 0.2216, 0.3118, 0.8155], ["H", 0.7016, 0.0492, 0.8935]]}, "definitions": "The barrier for holes is the channel's valence edge less the insulator's, and that for electrons is the insulator's conduction edge less the channel's. By our own rule, the glass's valence edge passes over one filled level for every 20 anions, which in oxides usually puts it 0.2 to 0.7 eV under the highest, and with nitrogen can put it further. Its conduction edge passes over up to as many empty levels that are spread over fewer than ten atoms.", "run_times": ["r²SCAN and HSE06 on the channel in our DFT code, 2 runs (3 to 12 atoms): 8 to 30 s each on 16 vCPUs (AMD EPYC, Intel Xeon).", "melt, quench and vibrations of the glass with PET-MAD, 6 runs (97 atoms): 1,628 to 2,008 s each on 4 vCPUs (AMD EPYC).", "r²SCAN relaxation of the glass in our DFT code, 6 runs (97 atoms): 129 to 604 s each on 16 vCPUs (AMD EPYC, Intel Xeon).", "levels of the glass in our DFT code, once with HSE06 and twice with dielectric-dependent PBE0, 6 runs (97 atoms): 219 to 440 s each on 16 vCPUs (AMD EPYC, Intel Xeon).", "melt and quench of the film with PET-MAD, 16 runs (126 atoms): 765 to 1,824 s each on 4 vCPUs (AMD EPYC, Intel Xeon).", "relaxation of the sheet on the film with PET-MAD and D3, 16 runs (162 atoms): 427 to 564 s each on 4 vCPUs (AMD EPYC).", "r²SCAN+rVV10 relaxation of the stack in our DFT code, 16 runs (162 atoms): 81 to 314 s each on 16 vCPUs (AMD EPYC, Intel Xeon)."]}